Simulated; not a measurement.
{"formula": "PtP2", "space_group": "Pnnm", "property": "phonon spectrum", "method": {"name": "harmonic phonons by finite displacements in r²SCAN", "program": "The DFT code for the forces and phonopy 4.13 for the interpolation, with our own scripts for the force constants and sums", "known_error": "In our tests of r²SCAN on insulators without moments, the highest optical frequency at Γ, without any longitudinal shift, was typically 1.3% from the measured one (91 crystals) and the entropy at 298 K 1.2% (62), with nine in ten within about 6 and 4%, but one soft polar mode was 30% too low."}, "notes": ["The force constants are from frozen waves at 9 distinct wavevectors, on a superlattice that is at least 11 Å across.", "The LO–TO splitting is from Born charges and ε∞ found by perturbation theory with r²SCAN.", "The sums over the modes are given whether or not the crystal survives to each temperature, and leave out anharmonicity and thermal expansion.", "An instability between the calculated wavevectors could be missed, as could a weak one to a uniform strain.", "The Debye temperature is that of a Debye spectrum with the same mean frequency, and can lie far from the usual one, which rests on the sound waves.", "The dispersion's lines are in the reciprocal axes of the conventional cell, and run from Γ up to the wave that doubles the primitive cell. A point with * is interpolated, which is least sure for the lowest branches, and can make a real mode imaginary. At ζ = 0 the longitudinal modes have their shift for that direction.", "Wavevectors q are in the reciprocal axes of the conventional cell.", "The values leave out spin–orbit coupling."], "caution": "The crystal's structure or ground state is in some doubt; see the notes after the results.", "structure": {"cell": {"a": 4.542, "b": 5.733, "c": 3.701}, "sites": [["Pt", "2a", 0, 0, 0], ["P", "4g", 0.1938, 0.386, 0]], "relaxed_in": "r²SCAN", "starting_structure": "a calculated one from the Alexandria database"}, "values": {"has_imaginary_modes": false, "highest_frequency_cm-1": 505, "optical_frequencies_at_gamma_cm-1": [122, 144, 172, 291, 303, 338, 344, 347, 362, 369, 384, 391, 462, 472, 502], "frequencies_at_zone_boundary_cm-1": {"q = (0, 1/2, 0)": [85, 85, 101, 101, 153, 153, 293, 293, 341, 341, 353, 353, 387, 387, 428, 428, 491, 491], "q = (1/2, 0, 0)": [104, 104, 126, 126, 153, 153, 271, 271, 328, 328, 377, 377, 383, 383, 423, 423, 499, 499], "q = (1/2, 1/2, 0)": [106, 106, 127, 127, 170, 170, 249, 249, 320, 320, 386, 386, 399, 399, 423, 423, 505, 505], "q = (1/2, 0, 1/2)": [124, 124, 132, 132, 178, 178, 285, 285, 355, 355, 366, 366, 385, 385, 431, 431, 478, 478], "q = (1/2, 1/2, 1/2)": [134, 134, 158, 158, 172, 172, 271, 271, 344, 344, 364, 364, 385, 385, 435, 435, 485, 485], "q = (0, 0, 1/2)": [135, 135, 155, 155, 177, 177, 255, 255, 351, 351, 375, 375, 386, 386, 430, 430, 491, 491], "q = (0, 1/2, 1/2)": [148, 148, 158, 158, 186, 186, 236, 236, 337, 337, 389, 389, 407, 407, 416, 416, 499, 499]}, "dispersion_cm-1": {"(ζ, 0, 0)": {"ζ = 0": [0, 0, 0, 122, 144, 172, 291, 323, 338, 344, 347, 362, 369, 384, 391, 462, 472, 502], "ζ = 1/8*": [34, 35, 52, 122, 146, 170, 288, 318, 332, 342, 356, 366, 370, 382, 392, 468, 471, 500], "ζ = 1/4*": [64, 69, 96, 120, 152, 164, 279, 301, 326, 337, 366, 371, 373, 384, 393, 463, 481, 499], "ζ = 3/8*": [88, 101, 115, 127, 154, 156, 271, 282, 325, 332, 374, 376, 378, 387, 403, 446, 492, 500], "ζ = 1/2": [104, 104, 126, 126, 153, 153, 271, 271, 328, 328, 377, 377, 383, 383, 423, 423, 499, 499]}, "(0, ζ, 0)": {"ζ = 0": [0, 0, 0, 122, 145, 172, 303, 305, 338, 344, 347, 362, 378, 384, 391, 462, 472, 502], "ζ = 1/8*": [23, 28, 50, 119, 142, 171, 301, 303, 338, 344, 348, 362, 380, 384, 392, 465, 469, 501], "ζ = 1/4*": [45, 55, 93, 112, 136, 169, 298, 299, 339, 343, 349, 359, 384, 385, 398, 460, 473, 500], "ζ = 3/8*": [66, 80, 100, 114, 136, 164, 294, 294, 340, 342, 350, 356, 386, 386, 411, 446, 482, 497], "ζ = 1/2": [85, 85, 101, 101, 153, 153, 293, 293, 341, 341, 353, 353, 387, 387, 428, 428, 491, 491]}, "(0, 0, ζ)": {"ζ = 0": [0, 0, 0, 122, 144, 172, 291, 303, 338, 344, 355, 362, 369, 384, 391, 462, 472, 502], "ζ = 1/8*": [38, 45, 69, 133, 148, 170, 285, 298, 343, 350, 359, 363, 366, 383, 393, 465, 471, 501], "ζ = 1/4*": [74, 89, 126, 155, 158, 165, 271, 284, 350, 358, 365, 366, 369, 384, 399, 464, 473, 498], "ζ = 3/8*": [108, 127, 154, 162, 164, 173, 257, 267, 352, 353, 369, 376, 379, 387, 410, 450, 483, 495], "ζ = 1/2": [135, 135, 155, 155, 177, 177, 255, 255, 351, 351, 375, 375, 386, 386, 430, 430, 491, 491]}}, "density_of_states": {"bin_width_cm-1": 40, "percent_of_modes": [0, 1, 7, 17, 8, 0, 9, 2, 12, 22, 8, 4, 10]}, "mean_frequency_cm-1": 300, "mean_frequency_by_element_cm-1": {"Pt": 157, "P": 371}, "debye_temperature_of_the_mean_frequency_K": 575, "widest_gap_cm-1": 50, "branch_groups": [{"branches": 6, "range_cm-1": [0, 186], "kinetic_energy_percent": {"Pt": 91}}, {"branches": 12, "range_cm-1": [236, 505], "kinetic_energy_percent": {"P": 96}}], "zero_point_energy_meV_per_atom": 55.8, "vibrational_free_energy_meV_per_atom": {"50 K": 56, "100 K": 54, "200 K": 45, "298 K": 27, "600 K": -66, "1000 K": -247}, "vibrational_entropy_J_per_K_mol_atoms": {"50 K": 1.1, "100 K": 4.8, "200 K": 13.6, "298 K": 21.2, "600 K": 36.9, "1000 K": 49.2}, "isochoric_heat_capacity_J_per_K_mol_atoms": {"50 K": 2.9, "100 K": 8.5, "200 K": 16.9, "298 K": 20.6, "600 K": 23.7, "1000 K": 24.5}, "isochoric_specific_heat_at_298_K_J_per_g_K": 0.24, "mean_on_site_force_constant_N_per_m": {"Pt": 332, "P": 266}, "rms_displacement_along_one_axis_at_298_K_Å": {"Pt": 0.049, "P": 0.057}, "rms_displacement_along_one_axis_at_0_K_Å": {"Pt": 0.025, "P": 0.04}, "rms_displacement_by_axis_at_298_K_Å": {"Pt": {"a": 0.049, "b": 0.047, "c": 0.05}, "P": {"a": 0.057, "b": 0.055, "c": 0.058}}}, "ground_state": {"method": "r²SCAN", "program": "dft", "energy_above_hull_meV_per_atom": 40, "magnetic_order": "none"}, "notes_on_the_results": {"notes": ["The optical frequencies at Γ are without the shift of the longitudinal modes, which takes none above the highest.", "The zone's boundary is listed only where a wave doubles the cell. The softest mode there has 82% of its kinetic energy on Pt and 18% on P, and moves the atoms mostly along c. Pt moves furthest.", "The remaining notes are on the crystal's structure and ground state.", "The crystal lies 40 meV per atom above another structure of this formula, a measured one (COD 9015002) in space group Pa-3.", "In r²SCAN, a gap as narrow as this crystal's is often half the real one, or less."]}, "run_times": {"this_property": ["r²SCAN single point (6 atoms, 576 k-points): 13 s on 4 vCPUs (AMD EPYC).", "r²SCAN single point, 39 runs: from 8 s (6 atoms, 576 k-points) to 33 s (24 atoms, 144 k-points) on 16 vCPUs, summing to 11 min.", "r²SCAN DFPT permittivity and Born charges with their ground state (6 atoms, 240 k-points, 960-point k-mesh for the density and further k-points of its own for the field's response): 39 s on 16 vCPUs (AMD EPYC).", "phonopy, phonon spectrum and thermal properties from given force constants (6 atoms): 2 s on 4 vCPUs (Intel Xeon).", "phonopy, phonon density of states from given force constants (6 atoms): 2 s on 4 vCPUs (Intel Xeon).", "phonopy, phonon dispersion from given force constants (6 atoms): 2 s on 4 vCPUs (Intel Xeon).", "Together these used 3.1 vCPU-hours."]}}